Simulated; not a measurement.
{"subject": "cubic BN with Si on 6.25% of the B sites (5.3×10²¹ cm⁻³)", "series": ["Dopants on 6.25% of the B sites of cubic BN (5.3×10²¹ cm⁻³)", "Si on B in cubic BN"], "host": {"name": "cubic BN", "space_group": "F-43m", "conventional_vectors_ang": {"a": [3.61, 0.0, 0.0], "b": [0.0, 3.61, 0.0], "c": [0.0, 0.0, 3.61]}, "about": "Its lattice was relaxed beforehand in our DFT code, with r²SCAN.", "conduction_edge_at": "X", "valence_edge_at": "Γ"}, "cell": {"about": "One neutral dopant in a periodic cell with the undoped lattice, so the dopants form an ordered array, all of them substitutional, with no pairs, clusters or compensating defects. It doesn't show whether so much can be dissolved, or how much of it would be active in a real sample. In particular, one neutral dopant can't form a negative DX centre by taking another's electron.", "formula": "B15N16Si", "nearest_dopants_apart_ang": 6.3, "vectors_ang": [[-3.61, 3.61, 3.61], [3.61, -3.61, 3.61], [3.61, 3.61, -3.61]]}, "structure": {"method": "r²SCAN in VASP 6.6.1 (our patched build), on a k-mesh of 4×4×4, shifted off Γ, with our own optimiser. PBEsol first relaxed 6 starts with no symmetry in a cell of 64 atoms: the dopant on its site, with its neighbours moved out or in, with a bond broken in either of two ways, and shaken. r²SCAN then relaxed the lowest few there, each with the symmetry that it nearly had, and the best once more with no symmetry and a bond stretched. The lowest, and up to three others that might be lower at this concentration, were then relaxed in this cell. A form with less symmetry is taken only if it's lower by about 0.03 eV. In r²SCAN, a dopant whose valence differs from the replaced atom's began with a moment, and unless one is given lost it, or was lower without it. A hybrid's own relaxation, which wasn't run, might trap a carrier that this leaves free.", "site": "B site, beside 4 N", "point_group": "-43m", "keeps_the_site's_symmetry": true, "dopant's_move_ang": 0.0, "bonds_ang": ["N 1.685", "N 1.685", "N 1.685", "N 1.685"], "the_replaced_atom's_bonds_ang": ["N 1.563", "N 1.563", "N 1.563", "N 1.563"], "atoms_near_the_dopant_ang": ["Si 0.000 0.000 0.000", "N 0.973 -0.973 -0.973", "N -0.973 -0.973 0.973", "N -0.973 0.973 -0.973", "N 0.973 0.973 0.973", "B 0.000 -1.833 1.833", "B 0.000 1.833 -1.833", "B -1.833 0.000 1.833", "B 1.833 1.833 0.000", "B 1.833 0.000 1.833", "B -1.833 1.833 0.000", "B 0.000 1.833 1.833", "B 0.001 -1.833 -1.833", "B 1.833 0.000 -1.833", "B 1.833 -1.833 0.000", "B -1.833 0.001 -1.833", "B -1.833 -1.833 0.001", "N 0.893 -2.710 0.893", "N -2.710 -0.893 -0.893", "N 0.893 0.893 -2.710", "N 2.710 0.893 -0.893", "N 2.710 -0.893 0.893", "N 0.893 2.710 -0.893", "N 0.893 -0.893 2.710", "N -2.710 0.893 0.893", "N -0.893 2.710 0.893", "N -0.893 0.893 2.710", "N -0.893 -0.893 -2.710", "N -0.893 -2.710 -0.893"]}, "lattice_strain": {"method": "r²SCAN in VASP 6.6.1 (our patched build): the doped cell's stress, less the undoped cell's and corrected for the plane waves' cutoff and the forces left on its atoms, over the host's stiffness. This is the strain that would free the cell, to first order, averaged over the dopant's orientations. It includes the free carriers' own effect. The bands below are at the undoped lattice, and the gap's further change is the undoped host's under this strain, in r²SCAN.", "known_error": "Against measured lattices, for 17 dopants in Si, Ge, diamond, GaAs, GaSb and two oxides, the median error in the strain over the dopants' density was 0.25 Å³, or 9%, with every sign right, which passed our check. In those oxides, Nb's in SrTiO₃ was 1% too large, and Sn's in In₂O₃ 37% too small. It has no layered host.", "mean_linear_strain_percent": 1.296, "linear_strain_over_the_dopants'_density_ang3": 2.44, "gap's_further_change_eV": -0.051}, "bands": {"method": "Each method is a self-consistent run in VASP 6.6.1 (our patched build) on the structure above, with a Gaussian smearing of 0.08 eV and no spin–orbit coupling. Our own script unfolds its orbitals by projecting them on the host's Bloch states. A doped cell's band edge is where most of the weight of the host's edge state has gone, so the dopant's own states may lie in the gap beyond it. Where the dopant splits degenerate states, an edge or valley is the mean of those that fold onto one k-point of the cell. Changes are from the same cell with no dopant, and an edge's own shift is against the mean potential at the cores of the host's atoms beyond the dopant's neighbours. A share on an atom is that of the weight within all the atoms' spheres. Carriers count as free where over half of their orbital (or 35%, if that gives a whole number of them) lies on the host's few states nearest the edge, or nearly all on its nearest dozen, and the edge itself holds some. Two filled orbitals that share one such state evenly count as one. The plane waves reach 430 eV, with the PAW files B_GW, N_GW and Si_GW. The undoped host's Fermi surface for that many carriers comes from fine k-meshes of its primitive cell, in the same method, at 0 K, and gives the rigid bands' values. The unfolded band's shift and slope at 2 pairs of k-points then give the values with the dopant, and those with the same carriers in a uniform background in its place. Those points lie away from the array's Bragg planes, on HSE06's surface for the nearest of 0.5, 1, 2 or 3 carriers in the cell. An ordered array also slows an orbital just by mixing in the host's states that it folds nearby, as a random alloy wouldn't. So the slope is divided by that which the same mixture of up to 14 of the nearest would have in the rigid bands. The Fermi level and the edges keep the array's repulsion between those states, except among nearly level ones, whose mean is taken. The optical mass is ne²/ε₀ωp², with ωp unscreened, so a measured plasma edge lies lower by about √ε∞. It has no enhancement by phonons. None of these functionals has the carriers' dynamical screening, which narrows a real doped crystal's gap, and only the hybrid has part of their exchange.", "known_error": "The masses missed our check against measured plasma energies: for 10 pairs of host and dopant, HSE06's median error was 32%, and the meta-GGAs' 19 to 34%. In HSE06, Mo in In₂O₃ got no mass, and counts as a miss. P in Ge was within 1%, Sn in In₂O₃ about 10% too light, C in GaAs 45% too heavy, and Nb in SrTiO₃ 65% too light. Two labs' masses for Al in ZnO themselves differ by a factor of 1.8. The rise of the absorption edge, or of the Fermi level over the valence edge, missed our check: for 10 donors in oxides and GaN, HSE06's was always above the measured one, by a median of 0.24 eV, or 82%, and the meta-GGAs' by 0.23 to 0.29 eV. It had the right order in 39 of the 41 pairs of one lab's samples that differ by over 0.05 eV. The gap's narrowing by carriers missed our check: for Si in β-Ga₂O₃ and Zn in GaAs, HSE06 gave only about 12% of that inferred from measurements, and the meta-GGAs about 5%. In our tests on F in ZnO and Al in Si, a cutoff of 620 eV with finer grids moved the meta-GGAs' change of gap, Fermi level and mass by at most 1%. For Al in 54 atoms of Si, a finer k-mesh moved HSE06's by 3%, 1% and under 1%. The array's shape matters. For 147 dopants in two shapes of cell, scaled to one concentration, r²SCAN's change of gap differed by a median of 0.012 eV (28% of it), and for one in ten by over 0.04 eV, or more than its own size. Between two shapes of cell, for 120 donors and acceptors in r²SCAN, the dopant's effect on the Fermi level differed by a median of 0.006 eV (2% of its depth), and for one in ten by over 0.04 eV (9%). Its effect on the mass differed by under 4% of the mass for nine in ten.", "HSE06, a screened hybrid": {"k_mesh": "3×3×3, through Γ", "spin": "It was run without spin.", "outcome": "Each dopant gives 1 free electron to the host's conduction band, or 5.3×10²¹ cm⁻³.", "undoped_gap_eV": 5.787, "gap_change_eV": -0.465, "conduction_edge": {"shift_eV": -0.671, "weight_kept_percent": 98, "on_the_dopant_percent": 14.0}, "valence_edge": {"shift_eV": -0.205, "weight_kept_percent": 99, "on_the_dopant_percent": 1.3}, "free_electrons": {"with_the_dopant": {"fermi_level_above_the_conduction_edge_eV": 1.26, "fermi_level_above_the_valence_edge_eV": 6.582, "optical_mass_in_electron_masses": 0.44, "unscreened_plasma_energy_eV": 4.08}, "undoped_in_a_uniform_background": {"gap_change_eV": -0.188, "fermi_level_above_the_conduction_edge_eV": 1.209, "optical_mass_in_electron_masses": 0.452, "unscreened_plasma_energy_eV": 4.03}, "undoped_with_rigid_bands": {"fermi_level_above_the_conduction_edge_eV": 1.16, "optical_mass_in_electron_masses": 0.467, "unscreened_plasma_energy_eV": 3.96, "states_at_the_fermi_level_per_eV_cm3": 7.8e+21}}, "band_at_the_fermi_surface": {"slope_over_the_undoped_band's": 1.06, "at_each_pair_of_k_points": [1.09, 1.04], "with_only_the_seven_nearest_put_down_to_the_array": 1.04, "with_the_array's_own_slowing": 1.03, "weight_kept_percent": 95, "on_the_dopant_percent": 13.0, "mostly_in_its_shell": "p", "on_the_replaced_atom_when_undoped_percent": 4.0}, "notes": ["The dopant's effect on the Fermi level's depth is uncertain. Against the uniform background it's +0.05 eV by the sampled k-points, but -0.01 eV by the two cells' own k-meshes, of a depth of 1.26 eV."]}, "r²SCAN, a meta-GGA": {"k_mesh": "6×6×6, shifted off Γ", "spin": "It was run without spin.", "outcome": "Each dopant gives 1 free electron to the host's conduction band, or 5.3×10²¹ cm⁻³.", "undoped_gap_eV": 4.99, "gap_change_eV": -0.305, "conduction_edge": {"shift_eV": -0.508, "weight_kept_percent": 98, "on_the_dopant_percent": 14.0}, "valence_edge": {"shift_eV": -0.203, "weight_kept_percent": 99, "on_the_dopant_percent": 1.3}, "free_electrons": {"with_the_dopant": {"fermi_level_above_the_conduction_edge_eV": 1.175, "fermi_level_above_the_valence_edge_eV": 5.86, "optical_mass_in_electron_masses": 0.466, "unscreened_plasma_energy_eV": 3.97}, "undoped_in_a_uniform_background": {"gap_change_eV": -0.047, "fermi_level_above_the_conduction_edge_eV": 1.132, "optical_mass_in_electron_masses": 0.478, "unscreened_plasma_energy_eV": 3.92}, "undoped_with_rigid_bands": {"fermi_level_above_the_conduction_edge_eV": 1.126, "optical_mass_in_electron_masses": 0.48, "unscreened_plasma_energy_eV": 3.91, "states_at_the_fermi_level_per_eV_cm3": 8e+21}, "rigid_bands'_change_with_spin_orbit_coupling": {"fermi_level's_depth_eV": 0.0, "optical_mass_percent": 0}}, "band_at_the_fermi_surface": {"slope_over_the_undoped_band's": 1.03, "at_each_pair_of_k_points": [1.05, 1.01], "with_only_the_seven_nearest_put_down_to_the_array": 1.01, "with_the_array's_own_slowing": 1.0, "weight_kept_percent": 95, "on_the_dopant_percent": 13.0, "mostly_in_its_shell": "p", "on_the_replaced_atom_when_undoped_percent": 4.1}, "notes": ["The dopant's effect on the Fermi level's depth is uncertain. Against the uniform background it's +0.04 eV by the sampled k-points, but -0.02 eV by the two cells' own k-meshes, of a depth of 1.17 eV."]}, "TASK, a meta-GGA made for band gaps": {"k_mesh": "6×6×6, shifted off Γ", "spin": "It was run without spin.", "outcome": "Each dopant gives 1 free electron to the host's conduction band, or 5.3×10²¹ cm⁻³.", "undoped_gap_eV": 5.445, "gap_change_eV": -0.385, "conduction_edge": {"shift_eV": -0.588, "weight_kept_percent": 98, "on_the_dopant_percent": 14.0}, "valence_edge": {"shift_eV": -0.203, "weight_kept_percent": 99, "on_the_dopant_percent": 1.3}, "free_electrons": {"with_the_dopant": {"fermi_level_above_the_conduction_edge_eV": 1.254, "fermi_level_above_the_valence_edge_eV": 6.314, "optical_mass_in_electron_masses": 0.439, "unscreened_plasma_energy_eV": 4.09}, "undoped_in_a_uniform_background": {"gap_change_eV": -0.117, "fermi_level_above_the_conduction_edge_eV": 1.211, "optical_mass_in_electron_masses": 0.45, "unscreened_plasma_energy_eV": 4.04}, "undoped_with_rigid_bands": {"fermi_level_above_the_conduction_edge_eV": 1.193, "optical_mass_in_electron_masses": 0.456, "unscreened_plasma_energy_eV": 4.01, "states_at_the_fermi_level_per_eV_cm3": 7.5e+21}}, "band_at_the_fermi_surface": {"slope_over_the_undoped_band's": 1.04, "at_each_pair_of_k_points": [1.06, 1.02], "with_only_the_seven_nearest_put_down_to_the_array": 1.02, "with_the_array's_own_slowing": 1.01, "weight_kept_percent": 95, "on_the_dopant_percent": 13.0, "mostly_in_its_shell": "p", "on_the_replaced_atom_when_undoped_percent": 4.1}, "notes": ["The dopant's effect on the Fermi level's depth is uncertain. Against the uniform background it's +0.04 eV by the sampled k-points, but -0.03 eV by the two cells' own k-meshes, of a depth of 1.25 eV."]}, "LAK, a meta-GGA made for gaps and bonding": {"k_mesh": "6×6×6, shifted off Γ", "spin": "It was run without spin.", "outcome": "Each dopant gives 1 free electron to the host's conduction band, or 5.3×10²¹ cm⁻³.", "undoped_gap_eV": 5.528, "gap_change_eV": -0.387, "conduction_edge": {"shift_eV": -0.587, "weight_kept_percent": 98, "on_the_dopant_percent": 14.0}, "valence_edge": {"shift_eV": -0.2, "weight_kept_percent": 99, "on_the_dopant_percent": 1.3}, "free_electrons": {"with_the_dopant": {"fermi_level_above_the_conduction_edge_eV": 1.163, "fermi_level_above_the_valence_edge_eV": 6.303, "optical_mass_in_electron_masses": 0.466, "unscreened_plasma_energy_eV": 3.96}, "undoped_in_a_uniform_background": {"gap_change_eV": -0.099, "fermi_level_above_the_conduction_edge_eV": 1.112, "optical_mass_in_electron_masses": 0.481, "unscreened_plasma_energy_eV": 3.9}, "undoped_with_rigid_bands": {"fermi_level_above_the_conduction_edge_eV": 1.097, "optical_mass_in_electron_masses": 0.487, "unscreened_plasma_energy_eV": 3.88, "states_at_the_fermi_level_per_eV_cm3": 8.2e+21}}, "band_at_the_fermi_surface": {"slope_over_the_undoped_band's": 1.04, "at_each_pair_of_k_points": [1.07, 1.02], "with_only_the_seven_nearest_put_down_to_the_array": 1.02, "with_the_array's_own_slowing": 1.01, "weight_kept_percent": 95, "on_the_dopant_percent": 14.0, "mostly_in_its_shell": "p", "on_the_replaced_atom_when_undoped_percent": 4.2}, "notes": ["The dopant's effect on the Fermi level's depth is uncertain. Against the uniform background it's +0.05 eV by the sampled k-points, but -0.02 eV by the two cells' own k-meshes, of a depth of 1.16 eV."]}, "agreement": "The methods agree on the number of free carriers. At the undoped lattice the gap narrows in HSE06, r²SCAN, TASK and LAK. Against the rigid bands', the optical mass changes by no more than 8% in HSE06, r²SCAN, TASK and LAK."}, "run_times": ["PBEsol relaxation of a doped cell in VASP, 6 runs (64 atoms): 85 to 215 s each on 8 vCPUs (AMD EPYC, Intel Xeon).", "r²SCAN relaxation of a doped cell in VASP, 2 runs (32 to 64 atoms): 179 to 268 s each on 8 vCPUs (AMD EPYC, Intel Xeon).", "r²SCAN relaxation of a doped cell in VASP (64 atoms): 914 s on 32 vCPUs (AMD EPYC).", "r²SCAN bands of the doped cell in VASP (32 atoms): 109 s on 8 vCPUs (Intel Xeon).", "r²SCAN stress of the doped cell in VASP (32 atoms): 159 s on 8 vCPUs (Intel Xeon).", "r²SCAN stress of the undoped cell in VASP (32 atoms): 219 s on 8 vCPUs (AMD EPYC).", "r²SCAN bands of the undoped cell in VASP (32 atoms): 107 s on 8 vCPUs (Intel Xeon).", "r²SCAN bands of the undoped cell with carriers in a uniform background in VASP (32 atoms): 138 s on 8 vCPUs (AMD EPYC).", "TASK bands of the doped cell in VASP (32 atoms): 146 s on 8 vCPUs (AMD EPYC).", "TASK bands of the undoped cell in VASP (32 atoms): 107 s on 8 vCPUs (Intel Xeon).", "TASK bands of the undoped cell with carriers in a uniform background in VASP (32 atoms): 108 s on 8 vCPUs (Intel Xeon).", "LAK bands of the doped cell in VASP (32 atoms): 119 s on 8 vCPUs (Intel Xeon).", "LAK bands of the undoped cell in VASP (32 atoms): 92 s on 8 vCPUs (Intel Xeon).", "LAK bands of the undoped cell with carriers in a uniform background in VASP (32 atoms): 123 s on 8 vCPUs (AMD EPYC).", "HSE06 bands of the doped cell in VASP (32 atoms): 640 s on 16 vCPUs (AMD EPYC).", "HSE06 bands of the undoped cell in VASP (32 atoms): 247 s on 16 vCPUs (Intel Xeon).", "HSE06 bands of the undoped cell with carriers in a uniform background in VASP (32 atoms): 372 s on 16 vCPUs (AMD EPYC)."]}